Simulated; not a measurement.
{"formula": "Mg7Ag5In", "space_group": "Imm2", "property": "plasma frequency and Fermi velocity", "method": {"name": "r²SCAN", "program": "The DFT code and BoltzTraP2 26.3.1", "known_error": "In our tests on 28 metals, its plasma frequencies missed the measured ones by 13% in the median and were mostly too high, most of all in the magnets Fe and FeSn, at 1.7 and 2.6 times the measured."}, "notes": ["BoltzTraP2 interpolated the bands from 2702 irreducible k-points. The sums over the Fermi surface are at 300 K, without spin–orbit coupling. The plasma frequency is Drude's, unscreened. All electrons are taken to have one mean free path λ, which isn't calculated. Correlations that make electrons heavier are left out."], "values": {"plasma_frequency_eV": 4.27, "rms_fermi_velocity_1e5_m_per_s": 7.65, "resistivity_times_mean_free_path_1e-16_ohm_m2": 22.3, "lowest_plasma_frequency_eV": 3.96, "highest_plasma_frequency_eV": 4.65, "resistivity_times_mean_free_path_along_best_axis_1e-16_ohm_m2": 19.3, "resistivity_times_mean_free_path_along_worst_axis_1e-16_ohm_m2": 24.3}, "structure": {"cell": {"a": 5.543, "b": 9.661, "c": 9.731}, "sites": [["Mg", "2a", 0, 0, 0], ["Mg", "2a", 0, 0, 0.3592], ["Mg", "2b", 0, 0.5, 0.0364], ["Mg", "4d", 0, 0.3176, 0.7889], ["Mg", "4d", 0, 0.336, 0.3067], ["Ag", "2b", 0, 0.5, 0.5628], ["Ag", "8e", 0.2489, 0.2406, 0.5442], ["In", "2a", 0, 0, 0.6898]], "relaxed_in": "r²SCAN", "starting_structure": "a calculated one from the Alexandria database"}, "ground_state": {"method": "r²SCAN", "program": "dft", "energy_above_hull_meV_per_atom": 71, "magnetic_order": "none"}, "notes_on_the_results": {"notes": ["The plasma frequency is 4.65 eV along c, 4.18 along b and 3.96 along a, with a root mean square of 4.27. On their own k-mesh, these sums have 0.24 states per eV and atom at the Fermi level.", "The resistivity times λ is 19.3 × 10⁻¹⁶ Ω m² along c, 23.9 along b and 24.3 along a, with a harmonic mean of 22.3."]}, "run_times": {"this_property": ["r²SCAN single point with band energies, 11 runs (13 atoms, 160 k-points): from 12 s (bands at 136 k-points) to 85 s (bands at 901 k-points) on 16 vCPUs, summing to 8.7 min.", "BoltzTraP2, band interpolation and Boltzmann transport, 5 runs (13 atoms, 9 bands): from 7 s (390 irreducible k-points) to 60 s (2,702 irreducible k-points) on 4 vCPUs (AMD EPYC), summing to 1.7 min.", "Together these used 2.4 vCPU-hours."]}}